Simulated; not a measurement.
{"formula": "RuSbO4", "space_group": "I4_1md", "property": "phonon spectrum", "method": {"name": "harmonic phonons by finite displacements in r²SCAN", "program": "The DFT code for the forces and phonopy 4.13 for the interpolation, with our own scripts for the force constants and sums", "known_error": "In our tests of r²SCAN on magnetic insulators, mostly with a U, the highest optical frequency at Γ, without any longitudinal shift, was typically 1% from the measured one and at worst 35% (17 crystals), and the entropy, which lacks the spins' part, up to 22% too low (4)."}, "notes": ["The force constants are from frozen waves at 4 distinct wavevectors, on a superlattice that is at least 11 Å across.", "The LO–TO splitting is from Born charges and ε∞ found by perturbation theory with PBEsol+U, on the crystal as relaxed in PBEsol+U, with a U of 3.5 eV on Ru, so the longitudinal modes and the highest frequency are less sure than the rest.", "The sums over the modes are given whether or not the crystal survives to each temperature, and leave out anharmonicity, thermal expansion and the spins' part.", "An instability between the calculated wavevectors could be missed, as could a weak one to a uniform strain.", "The Debye temperature is that of a Debye spectrum with the same mean frequency, and can lie far from the usual one, which rests on the sound waves.", "The dispersion's lines are in the reciprocal axes of the conventional cell, and run from Γ up to the wave that doubles the primitive cell. A point with * is interpolated, which is least sure for the lowest branches, and can make a real mode imaginary. At ζ = 0 the longitudinal modes have their shift for that direction.", "Wavevectors q are in the reciprocal axes of the conventional cell.", "The values leave out spin–orbit coupling.", "The remaining notes are on the crystal's structure and ground state.", "The magnetic orders were compared without spin–orbit coupling, which is strong on Ru, and can change which is lowest.", "r²SCAN can choose the wrong magnetic order, or give one to a crystal that really has none."], "caution": "The crystal's structure or ground state is in some doubt; see the notes after the results.", "structure": {"cell": {"a": 6.551, "c": 6.303}, "sites": [["Ru", "4a", 0, 0, 0], ["Sb", "4a", 0, 0, 0.4913], ["O", "8b", 0, 0.1923, 0.7377], ["O", "8b", 0, 0.1953, 0.248]], "relaxed_in": "r²SCAN", "starting_structure": "a calculated one from the Alexandria database"}, "values": {"has_imaginary_modes": false, "highest_frequency_cm-1": 747, "optical_frequencies_at_gamma_cm-1": [122, 155, 155, 194, 220, 220, 267, 267, 273, 281, 287, 287, 329, 330, 330, 338, 369, 488, 505, 507, 507, 538, 538, 557, 575, 575, 575, 631, 631, 675, 720, 725, 747], "frequencies_at_zone_boundary_cm-1": {"q = (0, 0, 1)": [96, 96, 144, 144, 194, 194, 207, 207, 242, 242, 245, 245, 263, 263, 312, 312, 328, 328, 372, 372, 500, 500, 505, 505, 530, 530, 572, 572, 572, 572, 633, 633, 718, 718, 731, 731], "q = (1/2, 0, 1/2)": [103, 137, 141, 164, 182, 200, 215, 215, 230, 244, 256, 263, 266, 270, 289, 296, 300, 328, 345, 357, 503, 507, 515, 521, 530, 545, 566, 578, 582, 615, 627, 668, 682, 703, 717, 728], "q = (1/2, 1/2, 0)": [128, 128, 163, 163, 176, 176, 197, 197, 212, 212, 250, 250, 270, 270, 307, 307, 348, 348, 367, 367, 495, 495, 505, 505, 531, 531, 578, 578, 598, 598, 664, 664, 694, 694, 728, 728]}, "dispersion_cm-1": {"(ζ, 0, 0)": {"ζ = 0": [0, 0, 0, 122, 155, 164, 194, 220, 222, 267, 273, 277, 281, 287, 290, 329, 330, 338, 357, 369, 488, 505, 507, 507, 538, 538, 557, 575, 575, 577, 631, 675, 720, 725, 727, 747], "ζ = 1/2*": [57, 94, 158, 172, 179, 179, 184, 194, 214, 226, 262, 266, 268, 278, 300, 321, 334, 346, 362, 371, 493, 500, 503, 507, 533, 535, 567, 576, 579, 597, 628, 668, 700, 715, 729, 741], "ζ = 1": [96, 96, 144, 144, 194, 194, 207, 207, 242, 242, 245, 245, 263, 263, 312, 312, 328, 328, 372, 372, 500, 500, 505, 505, 530, 530, 572, 572, 572, 572, 633, 633, 718, 718, 731, 731]}, "(ζ, ζ, 0)": {"ζ = 0": [0, 0, 0, 122, 155, 164, 194, 220, 222, 267, 273, 277, 281, 287, 290, 329, 330, 338, 357, 369, 488, 505, 507, 507, 538, 538, 557, 575, 575, 577, 631, 675, 720, 725, 727, 747], "ζ = 1/4*": [68, 97, 110, 153, 167, 171, 176, 204, 212, 259, 267, 267, 274, 277, 297, 319, 339, 344, 360, 369, 492, 502, 504, 506, 534, 537, 567, 575, 587, 589, 634, 677, 708, 711, 727, 740], "ζ = 1/2": [128, 128, 163, 163, 176, 176, 197, 197, 212, 212, 250, 250, 270, 270, 307, 307, 348, 348, 367, 367, 495, 495, 505, 505, 531, 531, 578, 578, 598, 598, 664, 664, 694, 694, 728, 728]}, "(0, 0, ζ)": {"ζ = 0": [0, 0, 0, 122, 155, 155, 194, 220, 220, 267, 267, 273, 281, 287, 287, 330, 330, 334, 338, 369, 505, 507, 507, 538, 538, 540, 557, 575, 575, 617, 631, 631, 677, 720, 725, 747], "ζ = 1/2*": [97, 97, 142, 142, 201, 201, 216, 216, 242, 253, 255, 255, 255, 269, 287, 287, 288, 344, 344, 361, 510, 510, 512, 528, 528, 534, 566, 582, 582, 603, 626, 626, 693, 717, 720, 733], "ζ = 1": [96, 96, 144, 144, 194, 194, 207, 207, 242, 242, 245, 245, 263, 263, 312, 312, 328, 328, 372, 372, 500, 500, 505, 505, 530, 530, 572, 572, 572, 572, 633, 633, 718, 718, 731, 731]}}, "density_of_states": {"bin_width_cm-1": 40, "percent_of_modes": [0, 1, 3, 6, 9, 8, 13, 6, 8, 3, 0, 0, 10, 6, 9, 4, 3, 7, 4]}, "mean_frequency_cm-1": 399, "mean_frequency_by_element_cm-1": {"Ru": 258, "Sb": 231, "O": 476}, "debye_temperature_of_the_mean_frequency_K": 765, "widest_gap_cm-1": 116, "branch_groups": [{"branches": 20, "range_cm-1": [0, 372], "kinetic_energy_percent": {"O": 44, "Sb": 28, "Ru": 27}}, {"branches": 6, "range_cm-1": [488, 545], "kinetic_energy_percent": {"O": 94}}, {"branches": 4, "range_cm-1": [557, 617], "kinetic_energy_percent": {"O": 94}}, {"branches": 6, "range_cm-1": [626, 747], "kinetic_energy_percent": {"O": 96}}], "zero_point_energy_meV_per_atom": 74.2, "vibrational_free_energy_meV_per_atom": {"50 K": 74, "100 K": 73, "200 K": 67, "298 K": 53, "600 K": -22, "1000 K": -176}, "vibrational_entropy_J_per_K_mol_atoms": {"50 K": 0.5, "100 K": 3.0, "200 K": 9.8, "298 K": 16.2, "600 K": 30.7, "1000 K": 42.8}, "isochoric_heat_capacity_J_per_K_mol_atoms": {"50 K": 1.6, "100 K": 6.2, "200 K": 13.7, "298 K": 18.1, "600 K": 22.8, "1000 K": 24.1}, "isochoric_specific_heat_at_298_K_J_per_g_K": 0.379, "mean_on_site_force_constant_N_per_m": {"Ru": 483, "Sb": 485, "O": 244}, "rms_displacement_along_one_axis_at_298_K_Å": {"Ru": 0.049, "Sb": 0.051, "O": 0.072}, "rms_displacement_along_one_axis_at_0_K_Å": {"Ru": 0.028, "Sb": 0.028, "O": 0.052}, "rms_displacement_by_axis_at_298_K_Å": {"Ru": {"c": 0.045, "perpendicular to c": 0.051}, "Sb": {"c": 0.046, "perpendicular to c": 0.053}, "O": {"c": 0.061, "perpendicular to c": 0.077}}}, "ground_state": {"method": "r²SCAN", "program": "dft", "energy_above_hull_meV_per_atom": 0, "magnetic_order": "antiferromagnetic"}, "notes_on_the_results": {"notes": ["The optical frequencies at Γ are without the shift of the longitudinal modes, which takes none above the highest.", "The zone's boundary is listed only where a wave doubles the cell. The softest mode there has 60% of its kinetic energy on Sb, 28% on Ru and 13% on O, and moves the atoms mostly perpendicular to c. Sb moves furthest.", "The forces are those of its calculated antiferromagnetic order at 0 K.", "The remaining notes are on the crystal's structure and ground state.", "Without a U, the gap in r²SCAN of a compound with moments on an open d shell can be several times too narrow."]}, "run_times": {"this_property": ["r²SCAN single point, 50 runs (spin-polarised): from 20 s (12 atoms, 8×8×8 k-mesh) to 2.0 min (24 atoms, 256 k-points) on 16 vCPUs, summing to 54 min.", "PBEsol+U single point, 5 runs (12 atoms, spin-polarised): from 7 s (4×4×4 k-mesh) to 22 s (256 k-points) on 4 vCPUs (AMD EPYC), summing to 55 s.", "PBEsol+U search for the lowest filling of the orbitals, 2 runs (12 atoms, 3×3×3 k-mesh, spin-polarised, light settings): 8 to 25 s each on 4 vCPUs (AMD EPYC).", "PBEsol+U relaxation (12 atoms, 5×5×5 k-mesh, spin-polarised, 6 steps): 10 s on 16 vCPUs (AMD EPYC).", "PBEsol+U single point with band energies (12 atoms, 256 k-points, bands at 136 k-points, spin-polarised): 13 s on 16 vCPUs (AMD EPYC).", "PBEsol+U single point with band energies (12 atoms, 256 k-points, bands at 31 k-points, spin-polarised): 29 s on 4 vCPUs (AMD EPYC).", "PBEsol+U DFPT permittivity and Born charges with their ground state (12 atoms, 192 k-points, further k-points of its own for the field's response, spin-polarised): 38 s on 16 vCPUs (AMD EPYC).", "phonopy, phonon spectrum and thermal properties from given force constants (12 atoms): 2 s on 4 vCPUs (AMD EPYC).", "phonopy, phonon density of states from given force constants (12 atoms): 2 s on 4 vCPUs (AMD EPYC).", "phonopy, phonon dispersion from given force constants (12 atoms): 2 s on 4 vCPUs (AMD EPYC).", "Together these used 15 vCPU-hours."]}}